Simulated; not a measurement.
{"property": "binding energies and charge levels of a defect pair", "host": "Hf₀.₅Zr₀.₅O₂ in hafnia's polar orthorhombic form, with Hf and Zr in alternate (001) planes", "formula": "HfZrO4", "space_group": "Pc", "defect": "Al on a site of Hf next to W on a site of Hf", "symbol": "Al_Hf–W_Hf", "method": "The defects' values and the gaps are calculated by DFT, and not measured. The main ones are the hybrid HSE06's, with PBE0's and r²SCAN's beside them where those were obtained. The program is the DFT code, a plane-wave PAW code, at 420 eV, with one mean-value k-point in each supercell. In every functional the cell is held at r²SCAN's lattice, and the host's sites and the distances between them are r²SCAN's. At each charge r²SCAN relaxed many starts in the small cell (sites, bonds made or broken, spins and random moves), and the best of those in the main cell. HSE06 then relaxed the best few at the charges that might be stable, with further starts where a carrier might settle on one atom. PBE0, whose gap is wider, relaxed HSE06's lowest states again. Charged cells have Kumagai and Oba's correction (Phys. Rev. B 89, 195205), by our own code, with the static permittivity. Band edges are the perfect crystal's in the same functional, a hybrid's from a coarse mesh plus r²SCAN's change to a fine one, and they aren't shifted to the measured gap. As a check of the size, r²SCAN's lowest structures were relaxed again in the large cell. There is no spin–orbit coupling, dispersion term or vibrational energy. Each run's spin is collinear and fixed. Open shells with no net spin were tried only on dangling bonds in a covalent crystal, or where some moments had turned over by themselves. Holes on separate anions were mostly tried only with parallel spins, so their net spin is undecided.", "known_error": "Against 60 measured levels of pairs, most of them in Si and none a deep one in an oxide, this method's HSE06 missed by 0.09 eV on average and by at most 0.42, so close levels or spins may be in the wrong order, and 14 of the 60 came out metastable or at or beyond a band's edge. Against 18 measured binding energies HSE06 missed by 0.21 eV on average and by at most 0.74, nearly always binding too strongly. Other functionals' values weren't checked against measurements. Levels in wide-gap oxides and nitrides are probably less sure, since they move with the share of exact exchange. The large cell moved about 95% of r²SCAN's levels and bindings by 0.09 eV or less, though it tends to move a layered host's further. Searching 61 defects again, with three times the random moves, found a lower state in HSE06 for 5 of them, by 0.2 to 0.5 eV, and at 7 of 183 stable charges.", "definitions": "The two parts are nearest neighbours of their kinds of site, and an interstitial lies beside its partner or on an atom beside it. A binding energy is the separate parts' energy less the pair's, so it's positive where they attract. At a fixed charge the parts share it in the cheapest way that their counted states allow, which may leave a hole (h⁺) or an electron (e⁻) to the crystal. At a given Fermi level each has its own stable charge, and electrons come and go at that level. A neutral defect is the lowest of its neutral state and its charged ones with their carriers given to the crystal, at the band's edge or self-trapped. Each charge has the lowest sites, shape and spin that were found for it, so a level may join states on unlike sites. Levels are thermodynamic. Stable charges, structures and unlabelled values are HSE06's. A level at or just beyond an edge is of a localised state, and may lie inside the real gap, above all where HSE06's is too narrow. Another functional's values are for the same charges, from its own valence band, and may lie outside its own gap. They're left out where no such state was obtained in it, or its lowest isn't counted. A state isn't counted if a carrier has over 30% of its weight spread on the far half of the atoms, so shallow, hydrogen-like levels are missing, and such a donor or acceptor shows as charged across the gap. Nor is one in which the host breaks down at an extreme charge, by joining its anions with more holes than the parts bring or by further atoms leaving their sites, though most that have a milder charge's shape do count, as do most pairs with v_O at +2. Such states weren't searched in full. A state's energy is its cell's less the perfect cell's, with its electrons exchanged at the valence band's top and no reservoir for its atoms. Its nearest atoms are in Å from its middle. An atom's moment is the spin in its share of the cell, which can be a neighbour's dangling bond's. A small v is a vacancy.", "notes_with_values_in_HSE06_unless_they_name_another_method": ["At charges of +5 and above the search is much less sure in this polar host. In HSE06, like defects in polar HfO₂ and Hf₀.₅Zr₀.₅O₂ differed there by up to 2 eV.", "Some of these results are doubtful; see the notes after them."], "band_gap_eV": {"HSE06": 5.58, "PBE0": 6.35, "r2SCAN": 4.47}, "binding_energies": {"at_fixed_charge": [{"reaction": "Al_Hf(0) + W_Hf(+2) → Al_Hf–W_Hf(+2)", "binding_eV": {"HSE06": 0.47, "PBE0": 0.47, "r2SCAN": 0.49, "r2SCAN_in_the_large_cell": 0.47}}, {"reaction": "Al_Hf(-1) + W_Hf(+2) → Al_Hf–W_Hf(+1)", "binding_eV": {"HSE06": 0.75, "PBE0": 0.75, "r2SCAN": 0.73, "r2SCAN_in_the_large_cell": 0.69}}, {"reaction": "Al_Hf(-1) + W_Hf(+1) → Al_Hf–W_Hf(0)", "binding_eV": {"HSE06": 0.46, "PBE0": 0.46, "r2SCAN": 0.45, "r2SCAN_in_the_large_cell": 0.44}}, {"reaction": "Al_Hf(-1) + W_Hf(0) → Al_Hf–W_Hf(-1)", "binding_eV": {"HSE06": 0.05, "PBE0": 0.05, "r2SCAN": 0.05, "r2SCAN_in_the_large_cell": 0.05}}, {"reaction": "Al_Hf(-1) + W_Hf(-1) → Al_Hf–W_Hf(-2)", "binding_eV": {"HSE06": 0.09, "PBE0": 0.09, "r2SCAN": 0.09, "r2SCAN_in_the_large_cell": 0.08}}, {"reaction": "Al_Hf(-1) + W_Hf(-3) → Al_Hf–W_Hf(-4)", "binding_eV": {"HSE06": -0.18, "PBE0": -0.18, "r2SCAN": -0.18, "r2SCAN_in_the_large_cell": -0.13}}, {"reaction": "Al_Hf(-1) + W_Hf(-4) → Al_Hf–W_Hf(-5)", "binding_eV": {"HSE06": -0.06, "PBE0": -0.09, "r2SCAN": -0.13, "r2SCAN_in_the_large_cell": -0.23}}], "by_fermi_level_in_HSE06": [{"fermi_level": "the host's own trapped hole's", "reaction": "Al_Hf(+1) + W_Hf(+2) + e⁻ → Al_Hf–W_Hf(+2)", "doubt": "Undecided, since in HSE06 it would move by -0.3 eV with the rearranged states that aren't counted.", "binding_eV": {"HSE06": 0.31}}, {"fermi_level": "mid-gap", "reaction": "Al_Hf(-1) + W_Hf(+2) → Al_Hf–W_Hf(+1)", "binding_eV": {"HSE06": 0.75}}, {"fermi_level": "the conduction band's bottom", "reaction": "Al_Hf(-1) + W_Hf(-6) → Al_Hf–W_Hf(-5) + 2 e⁻", "doubt": "Undecided, since in HSE06 it would move by -0.4 eV with the rearranged states that aren't counted.", "binding_eV": {"HSE06": -0.14}}], "between_neutral_defects_in_HSE06": {"binding_eV": {"HSE06": 2.85}, "with_their_carriers_in_the_crystal": []}}, "stable_charges_in_HSE06": [2, 1, 0, -1, -2, -4, -5], "charge_transition_levels": [{"transition": "(+2/+1)", "above_valence_band_eV": {"HSE06": 0.76, "PBE0": 1.14, "r2SCAN": 0.14, "r2SCAN_in_the_large_cell": 0.14}, "below_conduction_band_in_HSE06_eV": 4.82}, {"transition": "(+1/0)", "above_valence_band_eV": {"HSE06": 3.35, "PBE0": 3.73, "r2SCAN": 2.74, "r2SCAN_in_the_large_cell": 2.71}, "below_conduction_band_in_HSE06_eV": 2.24}, {"transition": "(0/-1)", "above_valence_band_eV": {"HSE06": 3.85, "PBE0": 4.24, "r2SCAN": 3.17, "r2SCAN_in_the_large_cell": 3.17}, "below_conduction_band_in_HSE06_eV": 1.74}, {"transition": "(-1/-2)", "above_valence_band_eV": {"HSE06": 4.68, "PBE0": 5.09, "r2SCAN": 3.98, "r2SCAN_in_the_large_cell": 3.98}, "below_conduction_band_in_HSE06_eV": 0.9}, {"transition": "(-2/-4)", "above_valence_band_eV": {"HSE06": 5.15, "PBE0": 5.55, "r2SCAN": 4.27, "r2SCAN_in_the_large_cell": 4.23}, "below_conduction_band_in_HSE06_eV": 0.43}, {"transition": "(-4/-5)", "above_valence_band_eV": {"HSE06": 5.24, "PBE0": 5.67, "r2SCAN": 4.51, "r2SCAN_in_the_large_cell": 4.69}, "below_conduction_band_in_HSE06_eV": 0.34}], "levels_of_metastable_charges_between": [{"transition": "(-2/-3)", "above_valence_band_eV": {"HSE06": 5.16, "PBE0": 5.56, "r2SCAN": 4.26, "r2SCAN_in_the_large_cell": 4.22}, "below_conduction_band_in_HSE06_eV": 0.43}, {"transition": "(-3/-4)", "above_valence_band_eV": {"HSE06": 5.15, "PBE0": 5.54, "r2SCAN": 4.28, "r2SCAN_in_the_large_cell": 4.24}, "below_conduction_band_in_HSE06_eV": 0.44}], "parts_alone": {"Al_Hf": {"stable_charges_in_HSE06": [1, 0, -1], "charge_transition_levels": [{"transition": "(+1/0)", "above_valence_band_eV": {"HSE06": 0.5, "PBE0": 0.89, "r2SCAN": -0.1}, "below_conduction_band_in_HSE06_eV": 5.08}, {"transition": "(0/-1)", "above_valence_band_eV": {"HSE06": 1.04, "PBE0": 1.42, "r2SCAN": 0.38, "r2SCAN_in_the_large_cell": 0.37}, "below_conduction_band_in_HSE06_eV": 4.54}]}, "W_Hf": {"stable_charges_in_HSE06": [2, 1, 0, -1, -3, -4, -6], "charge_transition_levels": [{"transition": "(+2/+1)", "above_valence_band_eV": {"HSE06": 3.06, "PBE0": 3.44, "r2SCAN": 2.46, "r2SCAN_in_the_large_cell": 2.46}, "below_conduction_band_in_HSE06_eV": 2.53}, {"transition": "(+1/0)", "above_valence_band_eV": {"HSE06": 3.43, "PBE0": 3.82, "r2SCAN": 2.77, "r2SCAN_in_the_large_cell": 2.77}, "below_conduction_band_in_HSE06_eV": 2.15}, {"transition": "(0/-1)", "above_valence_band_eV": {"HSE06": 4.73, "PBE0": 5.13, "r2SCAN": 4.02, "r2SCAN_in_the_large_cell": 4.02}, "below_conduction_band_in_HSE06_eV": 0.86}, {"transition": "(-1/-3)", "above_valence_band_eV": {"HSE06": 5.02, "PBE0": 5.42, "r2SCAN": 4.14, "r2SCAN_in_the_large_cell": 4.13}, "below_conduction_band_in_HSE06_eV": 0.57}, {"transition": "(-3/-4)", "above_valence_band_eV": {"HSE06": 5.36, "PBE0": 5.76, "r2SCAN": 4.55, "r2SCAN_in_the_large_cell": 4.59}, "below_conduction_band_in_HSE06_eV": 0.22}, {"transition": "(-4/-6)", "above_valence_band_eV": {"HSE06": 5.54, "PBE0": 5.96, "r2SCAN": 4.73, "r2SCAN_in_the_large_cell": 4.76}, "below_conduction_band_in_HSE06_eV": 0.04}], "levels_of_metastable_charges_between": [{"transition": "(-1/-2)", "above_valence_band_eV": {"HSE06": 5.04, "PBE0": 5.44, "r2SCAN": 4.15, "r2SCAN_in_the_large_cell": 4.12}, "below_conduction_band_in_HSE06_eV": 0.54}, {"transition": "(-2/-3)", "above_valence_band_eV": {"HSE06": 4.99, "PBE0": 5.39, "r2SCAN": 4.12, "r2SCAN_in_the_large_cell": 4.14}, "below_conduction_band_in_HSE06_eV": 0.59}, {"transition": "(-5/-6)", "above_valence_band_eV": {"HSE06": 5.44, "PBE0": 5.86, "r2SCAN": 4.67, "r2SCAN_in_the_large_cell": 4.71}, "below_conduction_band_in_HSE06_eV": 0.14}]}}, "states": [{"method": "HSE06", "charge": 2, "stable_for_fermi_levels_eV": [0.0, 0.76], "net_spin_μB": 1, "structure": "One Al lies 0.34 Å from a 7-fold site of Hf, with 6 O at 1.91 to 1.97 Å. One W lies on a 7-fold site of Hf, with 7 O at 1.82 to 2.27 Å. Those two atoms are 3.67 Å apart. Its largest moments, in μB, are 0.77 on O and 0.17 on O.", "energy_eV": {"HSE06": 20524.249}, "of_which_Kumagai_Oba_correction_eV": -0.332, "nearest_atoms": ["Al 1.43 1.15 0.12", "W -1.43 -1.15 -0.12", "O -2.28 -2.62 -0.75", "O -0.69 -0.10 -1.45", "O 1.69 2.16 1.71", "O -2.62 -0.20 1.06", "O 0.42 2.52 -0.81", "O 2.48 -0.12 1.17", "O 2.78 2.24 -0.77", "O -0.06 0.17 0.94", "O 2.06 -0.07 -1.29", "O -0.95 -2.10 1.56", "O 0.23 -2.15 -0.73", "O -3.10 -0.18 -1.33"], "next_state_found": {"method": "HSE06", "higher_by_eV": {"HSE06": 0.34}, "net_spin_μB": 1, "structure": "One Al lies 0.30 Å from a 7-fold site of Hf, with 5 O at 1.82 to 2.02 Å. One W lies on a 7-fold site of Hf, with 6 O at 1.80 to 2.15 Å. Those two atoms are 3.88 Å apart. Its largest moments, in μB, are 0.60 on O and 0.33 on O."}}, {"method": "HSE06", "charge": 1, "stable_for_fermi_levels_eV": [0.76, 3.35], "net_spin_μB": 0, "structure": "One Al lies on a 7-fold site of Hf, with 6 O at 1.89 to 2.13 Å. One W lies on a 7-fold site of Hf, with 7 O at 1.82 to 2.25 Å. Those two atoms are 3.74 Å apart.", "energy_eV": {"HSE06": 20525.009}, "of_which_Kumagai_Oba_correction_eV": -0.229, "nearest_atoms": ["Al 1.41 1.23 0.07", "W -1.41 -1.23 -0.07", "O -2.24 -2.72 -0.70", "O -0.67 -0.19 -1.41", "O 1.74 2.10 1.72", "O 0.34 2.58 -0.76", "O -2.62 -0.30 1.12", "O 2.92 2.14 -0.74", "O 2.04 -0.08 -1.27", "O -0.91 -2.18 1.61", "O 0.27 -2.23 -0.68", "O -0.06 0.12 0.98", "O 2.51 -0.21 1.20", "O -3.07 -0.29 -1.26"], "next_state_found": {"method": "HSE06", "higher_by_eV": {"HSE06": 0.23}, "net_spin_μB": 0, "structure": "One W lies on a 7-fold site of Hf, with 7 O at 1.76 to 2.23 Å. One Al lies on a 7-fold site of Hf, with 5 O at 1.86 to 2.26 Å. Those two atoms are 3.85 Å apart."}}, {"method": "HSE06", "charge": 0, "stable_for_fermi_levels_eV": [3.35, 3.85], "net_spin_μB": 1, "structure": "One Al lies on a 7-fold site of Hf, with 6 O at 1.89 to 2.13 Å. One W lies on a 7-fold site of Hf, with 7 O at 1.89 to 2.29 Å. Those two atoms are 3.76 Å apart. Its largest moments, in μB, are 0.74 on W.", "energy_eV": {"HSE06": 20528.356}, "of_which_Kumagai_Oba_correction_eV": 0, "nearest_atoms": ["Al 1.40 1.25 0.07", "W -1.40 -1.25 -0.07", "O -0.65 -0.21 -1.45", "O 1.75 2.12 1.71", "O 0.34 2.60 -0.78", "O -2.30 -2.80 -0.80", "O 2.93 2.15 -0.75", "O -0.91 -2.16 1.61", "O 2.06 -0.08 -1.27", "O -2.71 -0.31 1.17", "O -0.09 0.18 1.02", "O 0.26 -2.29 -0.75", "O 2.50 -0.18 1.19", "O -3.07 -0.26 -1.28"], "next_state_found": {"method": "HSE06", "higher_by_eV": {"HSE06": 0.22}, "net_spin_μB": 1, "structure": "One W lies on a 7-fold site of Hf, with 7 O at 1.85 to 2.26 Å. One Al lies on a 7-fold site of Hf, with 5 O at 1.86 to 2.25 Å. Those two atoms are 3.80 Å apart. Its largest moments, in μB, are 0.73 on W."}}, {"method": "HSE06", "charge": -1, "stable_for_fermi_levels_eV": [3.85, 4.68], "net_spin_μB": 2, "structure": "One Al lies on a 7-fold site of Hf, with 6 O at 1.89 to 2.13 Å. One W lies on a 7-fold site of Hf, with 7 O at 1.98 to 2.31 Å. Those two atoms are 3.71 Å apart. Its largest moments, in μB, are 1.48 on W.", "energy_eV": {"HSE06": 20532.203}, "of_which_Kumagai_Oba_correction_eV": 0.353, "nearest_atoms": ["Al 1.39 1.23 0.06", "W -1.39 -1.23 -0.06", "O 1.74 2.11 1.70", "O 0.35 2.61 -0.77", "O 2.93 2.12 -0.76", "O -0.57 -0.12 -1.48", "O 2.11 -0.13 -1.28", "O -0.88 -2.22 1.65", "O -2.34 -2.91 -0.78", "O -0.10 0.17 1.02", "O -2.78 -0.29 1.17", "O 0.26 -2.33 -0.83", "O 2.49 -0.20 1.18", "O -3.07 -0.27 -1.32"], "next_state_found": {"method": "HSE06", "higher_by_eV": {"HSE06": 0.06}, "net_spin_μB": 2, "structure": "One W lies on a 7-fold site of Hf, with 7 O at 2.00 to 2.35 Å. One Al lies on a 7-fold site of Hf, with 6 O at 1.89 to 2.13 Å. Those two atoms are 3.72 Å apart. Its largest moments, in μB, are 1.49 on W."}}, {"method": "HSE06", "charge": -2, "stable_for_fermi_levels_eV": [4.68, 5.15], "net_spin_μB": 3, "structure": "One W lies 0.30 Å from a 7-fold site of Hf, with 6 O at 2.07 to 2.17 Å. One Al lies on a 7-fold site of Hf, with 6 O at 1.87 to 2.12 Å. Those two atoms are 3.71 Å apart. Its largest moments, in μB, are 2.17 on W, 0.11 on O, 0.11 on O and 0.10 on O.", "energy_eV": {"HSE06": 20536.883}, "of_which_Kumagai_Oba_correction_eV": 0.848, "nearest_atoms": ["W 1.35 -1.27 0.03", "Al -1.35 1.27 -0.03", "O -0.89 0.17 -1.47", "O -1.00 2.14 1.63", "O -2.38 2.69 -0.83", "O 0.22 2.20 -0.80", "O -2.82 0.22 0.94", "O 1.61 -2.20 1.85", "O 2.91 -2.28 -0.93", "O 2.40 0.18 1.16", "O -0.22 -0.18 1.03", "O 0.24 -2.85 -0.88", "O 2.14 0.14 -1.41", "O -3.42 -0.10 -1.61"], "next_state_found": {"method": "HSE06", "higher_by_eV": {"HSE06": 0.12}, "net_spin_μB": 3, "structure": "One Al lies on a 7-fold site of Hf, with 6 O at 1.89 to 2.13 Å. One W lies 0.32 Å from a 7-fold site of Hf, with 6 O at 2.04 to 2.17 Å. Those two atoms are 3.65 Å apart. Its largest moments, in μB, are 2.13 on W, 0.12 on O and 0.10 on O."}}, {"method": "HSE06", "charge": -3, "stable_for_fermi_levels_eV": null, "net_spin_μB": 2, "structure": "One W lies 0.50 Å from a 7-fold site of Hf, with 6 O at 2.07 to 2.25 Å and 1 Zr at 2.87 Å. One Al lies on a 7-fold site of Hf, with 6 O at 1.87 to 2.13 Å. Those two atoms are 3.85 Å apart. Its largest moments, in μB, are 1.60 on W and -0.11 on Zr.", "energy_eV": {"HSE06": 20542.038}, "of_which_Kumagai_Oba_correction_eV": 1.465}, {"method": "HSE06", "charge": -4, "stable_for_fermi_levels_eV": [5.15, 5.24], "net_spin_μB": 1, "structure": "One W lies 0.66 Å from a 7-fold site of Hf, with 6 O at 2.05 to 2.37 Å and 1 Zr at 2.87 Å. One Al lies on a 7-fold site of Hf, with 6 O at 1.86 to 2.17 Å. Those two atoms are 4.04 Å apart. Of the host's other atoms, these have drawn together: O–Hf from 3.45 to 2.75 Å. Its largest moments, in μB, are 0.87 on W.", "energy_eV": {"HSE06": 20547.186}, "of_which_Kumagai_Oba_correction_eV": 2.107, "nearest_atoms": ["W 1.45 -1.40 0.13", "Al -1.45 1.40 -0.13", "O -0.99 0.32 -1.57", "O -1.09 2.25 1.53", "O -2.48 2.84 -0.92", "O 0.13 2.33 -0.87", "O -2.91 0.35 0.85", "O 2.65 -2.24 -1.31", "O 1.32 -1.78 2.16", "O 2.26 0.33 1.06", "O -0.31 -0.10 0.94", "O 0.10 -2.67 -1.03", "O 2.05 0.22 -1.50", "Zr 3.28 -1.10 2.32", "O -3.52 0.04 -1.70"], "next_state_found": {"method": "HSE06", "higher_by_eV": {"HSE06": 0.04}, "net_spin_μB": 1, "structure": "One Al lies on a 7-fold site of Hf, with 6 O at 1.90 to 2.09 Å. One W lies 0.66 Å from a 7-fold site of Hf, with 6 O at 2.06 to 2.43 Å and 1 Zr at 2.88 Å. Those two atoms are 3.62 Å apart. Of the host's other atoms, these have drawn together: O–Zr from 3.23 to 2.65 Å and O–Hf from 3.45 to 2.74 Å. Its largest moments, in μB, are 0.86 on W."}}, {"method": "HSE06", "charge": -5, "stable_for_fermi_levels_eV": [5.24, 5.58], "net_spin_μB": 0, "structure": "One Al lies on a 7-fold site of Hf, with 6 O at 1.84 to 2.00 Å. One W lies 0.61 Å from a 7-fold site of Hf, with 6 O at 2.10 to 2.64 Å and 2 Zr at 2.60 to 2.90 Å. Those two atoms are 3.45 Å apart. Of the host's other atoms, these have drawn together: Zr–O from 3.23 to 2.41 Å.", "energy_eV": {"HSE06": 20552.429}, "of_which_Kumagai_Oba_correction_eV": 2.963, "nearest_atoms": ["Al 1.12 -1.31 0.09", "W -1.12 1.31 -0.09", "O -0.07 -0.33 -0.92", "O 1.46 -0.34 1.68", "O -0.34 -2.31 0.99", "O 2.21 -2.61 1.14", "O 1.83 -2.56 -1.30", "O 2.60 -0.25 -0.75", "O -0.55 2.89 1.17", "O -1.24 0.39 1.82", "O -0.67 3.02 -1.33", "O -2.59 -0.23 -0.52", "Zr 0.34 1.29 -2.24", "O -3.16 2.44 1.15", "Zr 0.53 1.38 2.30"], "next_state_found": {"method": "HSE06", "higher_by_eV": {"HSE06": 0.3}, "net_spin_μB": 0, "structure": "One Al lies 0.31 Å from a 7-fold site of Hf, with 6 O at 1.90 to 2.10 Å. One W lies 0.75 Å from a 7-fold site of Hf, with 6 O at 2.10 to 2.57 Å, 1 Zr at 2.75 Å and 1 Hf at 2.86 Å. Those two atoms are 3.79 Å apart. Of the host's other atoms, these have drawn together: O–Zr from 3.23 to 2.42 Å and O–Hf from 3.45 to 2.78 Å."}}, {"method": "HSE06", "charge": -6, "stable_for_fermi_levels_eV": null, "net_spin_μB": 1, "structure": "One Al lies on a 7-fold site of Hf, with 6 O at 1.85 to 2.05 Å. One W lies 0.57 Å from a 7-fold site of Hf, with 6 O at 2.10 to 2.54 Å and 1 Zr at 2.66 Å. Those two atoms are 3.95 Å apart. Of the host's other atoms, these have drawn together: Zr–O from 3.23 to 2.27 Å. Its largest moments, in μB, are 0.46 on Zr.", "energy_eV": {"HSE06": 20558.687}, "of_which_Kumagai_Oba_correction_eV": 3.688}], "search": {"charges_tried": [-7, -6, -5, -4, -3, -2, -1, 0, 1, 2, 3, 4], "r2SCAN_relaxations_in_the_small_cell": 763, "r2SCAN_relaxations_in_the_main_cell": 96, "HSE06_relaxations": 43}, "host_crystal": {"lattice": "relaxed in r²SCAN", "primitive_cell_Å": ["0.0000 5.0513 0.0000", "-0.0078 0.0000 5.0786", "5.2656 0.0000 -0.0080"], "atoms_Å": ["Hf 0.1747 1.1744 0.0010", "Zr 5.1052 3.8692 2.5347", "Zr 2.4724 1.1821 2.5387", "Hf 2.8075 3.8769 -0.0031", "O 0.6838 2.1651 1.8207", "O 4.5383 2.8609 4.3656", "O 1.9054 2.1904 4.3696", "O 3.3166 2.8862 1.8166", "O 1.2180 4.8622 3.8199", "O 4.0558 0.1906 1.2611", "O 1.4230 4.8608 1.2651", "O 3.8508 0.1891 3.8159"], "static_permittivity_in_r2SCAN_xx_yy_zz": [20.5, 25.8, 24.5], "supercells": {"small": {"atoms": 96, "nearest_image_Å": 10.5}, "main": {"atoms": 144, "nearest_image_Å": 12.5, "matrix": [[-2, 1, -1], [1, -2, -1], [-1, -2, 1]], "k_point": [0.188, 0.187, -0.25]}, "large": {"atoms": 312, "nearest_image_Å": 16}}}, "notes_on_the_results": {"notes_with_values_in_HSE06_unless_they_name_another_method": ["Al_Hf–W_Hf(-4) has more electrons than such parts usually hold, near the conduction band, so some may be the host's own.", "Al_Hf–W_Hf(-4) fits a point charge poorly, so its correction may be off by 0.2 eV, by a rough estimate.", "Al_Hf–W_Hf(-5) has more electrons than such parts usually hold, near the conduction band, so some may be the host's own.", "Al_Hf–W_Hf(-5) has a charge correction of 3.0 eV, so its energy is less sure.", "Al_Hf–W_Hf(-5) fits a point charge poorly, so its correction may be off by 0.2 eV, by a rough estimate.", "Al_Hf–W_Hf(-7) has a state in which atoms of the host have left their sites, which isn't counted, whether the host or a guest holds the further electrons. It would lie under the more positive charges for a Fermi level above 5.52 eV.", "Al_Hf–W_Hf(+3) has a state in which atoms of the host have joined or left their sites to take the further holes, which isn't counted. It would lie under the less positive charges for a Fermi level below 1.08 eV.", "Al_Hf–W_Hf(+4) has a state in which atoms of the host have joined or left their sites to take the further holes, which isn't counted. It would lie under the less positive charges for a Fermi level below 0.90 eV.", "As the cell gives it, Al_Hf would also take the charge -5 within 0.5 eV of the conduction band. That isn't counted, as those electrons may be the host's own, and so may those of any level as near to that band.", "Al_Hf(+1) has a state in which atoms of the host have joined or left their sites to take the further holes, which isn't counted. It would lie under the less positive charges for a Fermi level below 1.34 eV. The state that is given lies 1.14 eV above it.", "Al_Hf(+2) has a state in which atoms of the host have joined or left their sites to take the further holes, which isn't counted. It would lie under the less positive charges for a Fermi level below 1.16 eV.", "W_Hf(-3) has more electrons than such parts usually hold, near the conduction band, so some may be the host's own.", "W_Hf(-4) has more electrons than such parts usually hold, near the conduction band, so some may be the host's own.", "W_Hf(-6) has more electrons than such parts usually hold, near the conduction band, so some may be the host's own.", "W_Hf(-6) has a charge correction of 2.5 eV, so its energy is less sure.", "W_Hf(-6) fits a point charge poorly, so its correction may be off by 0.2 eV, by a rough estimate.", "W_Hf(-6) has a state in which atoms of the host have left their sites, which isn't counted, whether the host or a guest holds the further electrons. It would lie under the more positive charges for a Fermi level above 5.34 eV. The state that is given lies 0.41 eV above it.", "In HSE06 the host traps a hole by itself, 0.34 eV from the band's edge, so a further one that a defect holds no more than 0.05 eV deeper isn't counted."]}, "run_times": ["search of many r²SCAN relaxations, four at a time, in the small cell, 15 runs (96 atoms): 1,644 to 5,811 s each on 16 vCPUs (AMD EPYC).", "r²SCAN relaxation, in the main cell, 97 runs: 74 to 584 s each on 8 vCPUs (AMD EPYC, Intel Xeon).", "HSE06 band edges, in the primitive cell (12 atoms): 27 s on 32 vCPUs (AMD EPYC).", "r²SCAN band edges, in the primitive cell, 2 runs (12 atoms): 9 to 48 s each on 32 vCPUs (AMD EPYC).", "HSE06 relaxation, in the main cell, 44 runs: 7 to 26 s each on one H100.", "r²SCAN relaxation, in the large cell: 78 s on 32 vCPUs (AMD EPYC).", "r²SCAN relaxation, in the large cell, 10 runs: 7 to 28 s each on one H100.", "PBE0 relaxation, in the main cell, 11 runs: 6 to 16 s each on one H100.", "PBE0 band edges, in the primitive cell (12 atoms): 24 s on 32 vCPUs (AMD EPYC)."]}